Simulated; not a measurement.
{"title": "A matched pair for the selective deposition of Ru: RuCpEt(CO)₂, with no inhibitor, on Ru(0001) and on Ta₂O₅", "precursor": "RuCpEt(CO)₂ [dicarbonyl(cyclopentadienyl)(ethyl)ruthenium]", "co-reactant": "H₂ [hydrogen]", "series": ["Selective deposition: each precursor, with no inhibitor, on two surfaces. The first is bare Ru(0001), and the second is amorphous Ta₂O₅ with 4.7 OH per nm²", "Selective deposition: RuCpEt(CO)₂ [dicarbonyl(cyclopentadienyl)(ethyl)ruthenium], with no inhibitor, on two surfaces. The first is bare Ru(0001), and the second is each member in turn"], "method": "Plane-wave PAW DFT, on periodic slabs. Learned potentials quenched any glass and proposed the poses and paths, and r²SCAN+rVV10 refined the lowest, so it gives the structures, bond lengths and charges. The other functionals' energies are single points on those structures, with hybrids only where the slab has a gap. A lower pose or path may exist, and only a few sorts of first reaction were searched.", "known_errors": "Such calculations failed our test of whether they predict a measured selectivity. A kinetic rule, which we fixed beforehand, turned their energies into a call of growth on one surface, on the other, or with no selectivity. It was right for 22 of 50 published cases (44%), where always saying “no selectivity” is right for 25. Of the 25 selective cases it got 6 and had 3 backwards, and it called 9 of the other 25 selective. Where all the functionals agreed it was right for 19 of 38. On 24 further cases it got 11, as does that same guess. This tests the slabs, the energies and that rule together, and says nothing of any one energy's accuracy. The simpler comparisons of rates that are given here weren't tested themselves, and neither they nor the methods' agreement should be read as a forecast of whether or where a film grows. Each surface is one small, ideal patch, which is taken to stay as it is. A rate is that of the most reactive site that was found, however scarce, so a face with few such sites can seem as reactive as one with many. Steps, grain boundaries, dirt, later reactions, the precursor's decomposition in the gas and the growth of nuclei are left out, so a ratio of first steps' rates isn't a film's selectivity. This method's transition states missed our check against measurements: r²SCAN+rVV10 put 18 of 19, mostly of small molecules on silicon and metals, lower against the gas than experiments do, and was off by 0.38 eV on average (76% of their mean size, or 3.7 decades in a rate at 250 °C), and rev-vdW-DF2 by 0.30 eV (59%). A second check judged r²SCAN+rVV10's mean errors by pass marks that we fixed beforehand. Its measurements are mostly of small molecules, and its desorptions mostly of weakly bound ones, near 200 K. The 55 free-energy barriers to desorption from metals were 22% off, mostly too high, which passes, but is no better than guessing one value for all (rev-vdW-DF2 was 30% off, mostly too low, and misses). Without Au and Ag r²SCAN+rVV10's error is 32%, which would miss. The 31 on bare oxides and graphite were 18% off, which passes (rev-vdW-DF2 was 29% off, and misses). The 20 prefactors of desorption were 1.5 decades off, mostly too high, which only just passes, but is no better than guessing one value for all. The 16 free-energy barriers to a first reaction on metals were 26% off, mostly too low, which misses (rev-vdW-DF2 was 26% off, mostly too low, and misses). The 14 free-energy barriers to a layer's decomposition on metals were 51% off, mostly too high, which misses, and is no better than guessing one value for all (rev-vdW-DF2 was 50% off, and misses). The worst was four times too high, in a perfect layer that left its fragments no free site, and 3 more layers gave no value. The 10 chances that a precursor reacts at a collision were 4.2 decades off, too high in 8, which misses, and is no better than guessing one value for all (rev-vdW-DF2 was 4.0 decades off, too high in 8, and misses). About half of those references are our estimates from the dose that saturates a face, whereas the calculation is for its best site. The 12 chances that H₂ or CH₄ reacts at a collision with a metal were 1.6 decades off, too high in 12, which passes (rev-vdW-DF2 was 1.0 decades off, too high in 10, and passes). The 43 full layers' densities were 27% off, which misses. On metals the outcome was right for 42 of 43 molecules that react on heating, and 18 of 27 that leave whole, which misses. Another 5 of its slowest cases hadn't ended. No rate was checked for a precursor of Mo, Ru or Hf, on a native oxide, or for any precursor on a layer. The Ta₂O₅ slab isn't in its lowest form. The values here count from the slab as it was prepared, unless they say otherwise.", "definitions": "Energies are electronic ones, in eV, with no zero-point term. A binding energy, a top and a reaction energy count from the surface and the molecule apart, and are negative where they lie lower. A reaction's top is its highest saddle, or what stands in for one, and its products may lie higher still. Its barrier is that top above the whole molecule's bound state, as it's given. No barrier was searched between that state and the gas or a path's start, so the desorption barrier is taken as the binding's size. A reaction's values are those of the site where its path was followed, and its product may lie lower at another. A table of the fastest reaction's rates takes each method's own fastest at each temperature. A star marks what is bound to the surface, and ·H a molecule or ligand that has taken up a hydrogen.", "rates": {"about": "Rates are by transition-state theory, from each named method's energies on r²SCAN+rVV10's structures, with a value for each temperature. The spread is the range of the methods' logarithms. rev-vdW-DF2 and optB88-vdW are close kin, so their agreement shows little. Gases are ideal, with their translation, rigid rotation, symmetry number and spin. Calculated vibrations are r²SCAN+rVV10's harmonic ones, of the whole molecule and of the surface's light atoms that it engages. A small imaginary one counts as real, and any under 50 cm⁻¹ is raised to that. Estimated vibrations come from a rule of ours, which turns a gas's rigid motions into soft vibrations and is fitted to calculated ones, so their prefactors are only typical ones. On 919 calculated states, most of them outside that fit, it misses the free energy's thermal part by 12% on average (about 13-fold in a rate at 280 °C), and by far more with bulky ligands, so it's shifted to match a like calculated state where there is one. Every site is taken to cover 0.2 nm², to match the calculated one, to ignore its neighbours and to trap each molecule that strikes it while it's empty. Desorption follows from that by detailed balance. “At once” marks a constant over kT/h, about 10¹³ s⁻¹, where this theory fails and no spread is given. A reaction's rate is how fast an unreacted site is converted for good, if that were its only reaction. A product can fall back until its by-product leaves, or until a further step uses it up, which is assumed to take a second. Only the time that a site spends unreacted is counted, so a rate can exceed that step's. An H atom that splits off an arriving molecule on a metal is assumed not to return. The rate includes the wait for a molecule, so it can't exceed the collisions, and methods that all reach that limit may still differ on the barrier. Tunnelling, other conformers and a weakly bound molecule's free gliding are left out, so the spread isn't the whole error. These are single steps on an ideal face, and not rates of growth.", "celsius": [150, 250, 350], "pressures_Pa": {"precursor": 10, "co-reactant": 100}}, "surfaces": {"Ru(0001)": {"is": "bare Ru(0001)", "work_function_eV": {"r²SCAN+rVV10": 5.15}}, "Ta₂O₅": {"is": "amorphous Ta₂O₅ with 4.7 OH per nm²", "note": "This is one patch of 1.3 nm² of one glass, whose sites differ from each other and from other patches'.", "slab's_band_edges_from_the_vacuum_eV": {"r²SCAN+rVV10": {"highest_filled": -6.63, "lowest_empty": -2.87}, "HSE06-D3(BJ)": {"highest_filled": -7.41, "lowest_empty": -2.54}}}}, "precursor_on_the_clean_surfaces": {"Ru(0001)": {"cell": "1.01 nm², 64 atoms before the gas, 3×3 k-points and 540 eV", "whole_molecule": {"held_by": "5 bonds between its C and the face's Ru, 2 bonds between its O and the face's Ru and 3 bonds between its Ru and the face's Ru", "shortest_distances_Å": {"its C to the face's Ru": 2.04, "its O to the face's Ru": 2.13, "its Ru to the face's Ru": 2.79}, "its_most_stretched_bond": "C–O, by 9%", "bader_charge_of_the_bound_molecule_e": -0.93, "binding_energy_eV": {"r²SCAN+rVV10": -3.23, "rev-vdW-DF2": -2.72, "optB88-vdW": -2.55, "spread": "0.68 eV (21%)"}, "vibrations": "calculated", "desorption": {"log10_prefactor_per_second_at_250_C": 19.8, "log10_rate_constant_per_second": {"r²SCAN+rVV10": [-18.4, -11.1, -6.1], "rev-vdW-DF2": [-12.3, -6.1, -2.0], "optB88-vdW": [-10.3, -4.5, -0.6], "spread": [8.1, 6.6, 5.5]}}}, "fastest_reaction_by_r²SCAN+rVV10_at_250_C": {"equation": "RuCpEt(CO)₂ → C₉H₉O₂Ru* + H*, by C–H scission", "doubts": ["Some of these results are doubtful; see the notes after them."], "sort": "scission of one of its C–H bonds", "lengths_at_its_top_Å": {"C–H, parting": 1.43}, "bader_charge_of_the_gas's_atoms_at_its_end_e": -1.42, "barrier_eV": {"r²SCAN+rVV10": 0.19, "rev-vdW-DF2": 0.19, "optB88-vdW": 0.32, "spread": "0.13 eV (68%)"}, "top_eV": {"r²SCAN+rVV10": -3.04, "rev-vdW-DF2": -2.52, "optB88-vdW": -2.23, "spread": "0.81 eV (27%)"}, "reaction_energy_eV": {"r²SCAN+rVV10": -3.64, "rev-vdW-DF2": -3.07, "optB88-vdW": -2.77, "spread": "0.87 eV (24%)"}, "vibrations": "calculated and estimated", "log10_prefactor_per_second_at_250_C": 12.9, "notes_on_the_results": {"doubts": ["Another proposed path, which might be lower, came to nothing in DFT."]}}, "log10_rate_of_the_fastest_reaction_per_site_per_second": {"r²SCAN+rVV10": [4.2, 4.2, 4.1], "rev-vdW-DF2": [4.2, 4.2, 4.1], "optB88-vdW": [4.2, 4.2, 4.1], "spread": [0.0, 0.0, 0.0]}, "other_reactions": [{"equation": "RuCpEt(CO)₂ → Ru(C₅H₅)Et(CO)* + CO*", "doubts": ["Some of these results are doubtful; see the notes after them."], "r²SCAN+rVV10": {"top_eV": -3.17, "reaction_energy_eV": -3.89}, "notes_on_the_results": {"doubts": ["Its reaction energy is that of a lower form of the product, to which no way was calculated."]}}]}, "Ta₂O₅": {"cell": "1.27 nm², 102 atoms before the gas, 1×1 k-points and 540 eV", "doubts": ["Some of these results are doubtful; see the notes after them."], "whole_molecule": {"held_by": "2 hydrogen bonds between its O and the face's H", "shortest_distances_Å": {"its O to the face's H": 2.04}, "bader_charge_of_the_bound_molecule_e": 0.03, "binding_energy_eV": {"r²SCAN+rVV10": -1.15, "rev-vdW-DF2": -0.99, "optB88-vdW": -1.3, "HSE06-D3(BJ)": -1.34, "ωB97M-V": -1.2, "spread": "0.35 eV (30%)"}, "vibrations": "calculated", "desorption": {"log10_prefactor_per_second_at_250_C": 18.3, "log10_rate_constant_per_second": {"r²SCAN+rVV10": [5.9, 8.3, 9.9], "rev-vdW-DF2": [7.8, 9.9, 11.2], "optB88-vdW": [4.1, 6.8, 8.7], "HSE06-D3(BJ)": [3.7, 6.5, 8.4], "ωB97M-V": [5.4, 7.9, 9.5], "spread": [4.1, 3.4, 2.8]}}}, "fastest_reaction_by_r²SCAN+rVV10_at_250_C": {"equation": "O–H* + RuCpEt(CO)₂ → O–Ru(C₅H₅)(CO)₂* + C₂H₆", "sort": "exchange of its Et with the face's O–H", "lengths_at_its_top_Å": {"O–H, parting": 1.4, "Ru–C, parting": 2.33, "H–C, forming": 1.37, "Ru–O, forming": 3.18}, "barrier_eV": {"r²SCAN+rVV10": 1.14, "rev-vdW-DF2": 1.08, "optB88-vdW": 1.11, "HSE06-D3(BJ)": 1.17, "ωB97M-V": 1.19, "spread": "0.11 eV (10%)"}, "top_eV": {"r²SCAN+rVV10": -0.01, "rev-vdW-DF2": 0.09, "optB88-vdW": -0.19, "HSE06-D3(BJ)": -0.17, "ωB97M-V": -0.01, "spread": "0.28 eV"}, "reaction_energy_with_the_by_product_in_the_gas_eV": {"r²SCAN+rVV10": -1.28, "rev-vdW-DF2": -1.11, "optB88-vdW": -1.4, "HSE06-D3(BJ)": -1.4, "ωB97M-V": -1.41, "spread": "0.30 eV (23%)"}, "the_same_with_the_product_settled_to_a_lower_form_which_the_rates_do_not_use_eV": {"r²SCAN+rVV10": -1.38, "rev-vdW-DF2": -1.23, "optB88-vdW": -1.52, "HSE06-D3(BJ)": -1.53, "ωB97M-V": -1.53, "spread": "0.30 eV (22%)"}, "desorption_barrier_of_the_by_product_eV": {"r²SCAN+rVV10": 0.25, "rev-vdW-DF2": 0.21, "optB88-vdW": 0.32, "HSE06-D3(BJ)": 0.29, "ωB97M-V": 0.28, "spread": "0.11 eV (44%)"}, "vibrations": "calculated", "log10_prefactor_per_second_at_250_C": 12.5}, "log10_rate_of_the_fastest_reaction_per_site_per_second": {"r²SCAN+rVV10": [-1.3, -1.4, -1.5], "rev-vdW-DF2": [-2.4, -2.3, -2.2], "optB88-vdW": [0.6, 0.4, 0.1], "HSE06-D3(BJ)": [0.0, 0.1, -0.2], "ωB97M-V": [-1.3, -1.4, -1.4], "spread": [3.0, 2.7, 2.3]}, "other_reactions": [{"equation": "O–H* + RuCpEt(CO)₂ → O–RuEt(CO)₂* + CpH", "r²SCAN+rVV10": {"top_eV": 0.26, "reaction_energy_with_the_by_product_in_the_gas_eV": 0.83}}, {"equation": "RuCpEt(CO)₂ → Ru(C₅H₅)Et(CO)* + CO", "doubts": ["Some of these results are doubtful; see the notes after them."], "r²SCAN+rVV10": {"top_eV": 1.01, "reaction_energy_with_the_by_product_in_the_gas_eV": 1.06}, "notes_on_the_results": {"doubts": ["Its saddle is very loose, or another motion's."]}}], "notes_on_the_results": {"doubts": ["D3's coefficients for Ru switch near these structures, by a step of about 0.09 eV for each such atom, so HSE06-D3(BJ)'s values are less sure."]}}}, "co_reactant_on_the_clean_surface": {"Ru(0001)": {"cell": "1.01 nm², 64 atoms before the gas, 3×3 k-points and 510 eV", "doubts": ["Some of these results are doubtful; see the notes after them."], "whole_molecule": {"held_by": "2 bonds between its H and the face's Ru", "shortest_distances_Å": {"its H to the face's Ru": 1.7}, "its_most_stretched_bond": "H–H, by 28%", "bader_charge_of_the_bound_molecule_e": -0.07, "binding_energy_eV": {"r²SCAN+rVV10": -0.68, "rev-vdW-DF2": -0.51, "optB88-vdW": -0.43, "spread": "0.25 eV (37%)"}, "vibrations": "calculated", "desorption": {"log10_prefactor_per_second_at_250_C": 14.7, "log10_rate_constant_per_second": {"r²SCAN+rVV10": [7.1, 8.5, 9.5], "rev-vdW-DF2": [9.1, 10.2, 10.9], "optB88-vdW": [10.1, 11.0, 11.6], "spread": [3.0, 2.5, 2.1]}}}, "fastest_reaction_by_r²SCAN+rVV10_at_250_C": {"equation": "H₂ → H* + H*", "doubts": ["Some of these results are doubtful; see the notes after them."], "sort": "scission of its H–H bond", "lengths_at_its_top_Å": {"H–H, parting": 1.17}, "bader_charge_of_the_gas's_atoms_at_its_end_e": -0.56, "barrier_eV": {"r²SCAN+rVV10": 0.02, "rev-vdW-DF2": 0.03, "optB88-vdW": 0.04, "spread": "0.02 eV"}, "top_eV": {"r²SCAN+rVV10": -0.66, "rev-vdW-DF2": -0.48, "optB88-vdW": -0.38, "spread": "0.28 eV (42%)"}, "reaction_energy_eV": {"r²SCAN+rVV10": -1.38, "rev-vdW-DF2": -1.17, "optB88-vdW": -1.04, "spread": "0.34 eV (25%)"}, "vibrations": "calculated", "notes_on_the_results": {"doubts": ["By r²SCAN+rVV10 at 250 °C its H could return within a second, so its rate holds only if that H is carried off."]}}, "log10_rate_of_the_fastest_reaction_per_site_per_second": {"r²SCAN+rVV10": [6.3, 6.2, 6.2], "rev-vdW-DF2": [6.3, 6.2, 6.2], "optB88-vdW": [6.3, 6.2, 6.2], "spread": [0.0, 0.0, 0.0]}, "notes_on_the_results": {"doubts": ["The bound molecule has a bond far longer than in the gas (H–H, by 28%), so it's only loosely called whole."]}}}, "co_reactant_on_what_the_precursor_leaves_at_250_C": {"Ta₂O₅": {"the_fragment": "It's the product of O–H* + RuCpEt(CO)₂ → O–Ru(C₅H₅)(CO)₂* + C₂H₆. The fragment is taken as given. By r²SCAN+rVV10 at 250 °C and 10 Pa it forms at 10^-1.4 s⁻¹ for each site. An atom that is called the face's may be the fragment's.", "cell": "1.27 nm², 116 atoms before the gas, 1×1 k-points and 540 eV", "doubts": ["Some of these results are doubtful; see the notes after them."], "whole_molecule": {"held_by": "no bond or hydrogen bond, going by distances", "shortest_distances_Å": {"its H to the face's O": 2.66}, "bader_charge_of_the_bound_molecule_e": 0.0, "binding_energy_eV": {"r²SCAN+rVV10": -0.08, "rev-vdW-DF2": -0.07, "optB88-vdW": -0.1, "HSE06-D3(BJ)": -0.1, "ωB97M-V": -0.1, "spread": "0.03 eV"}, "vibrations": "calculated", "desorption": {"log10_rate_constant_per_second": {"r²SCAN+rVV10": ["at once", "at once", "at once"], "rev-vdW-DF2": ["at once", "at once", "at once"], "optB88-vdW": [12.9, 12.9, 12.9], "HSE06-D3(BJ)": [12.9, 13.0, 12.9], "ωB97M-V": ["at once", 13.0, 13.0]}}}, "fastest_reaction_by_r²SCAN+rVV10_at_250_C": {"equation": "Ru(C₅H₅)(CO)₂* + H₂ → RuH(C₅H₅)(CO)₂* + H*, with that H on an atom that held the fragment, and then RuC₇H₆O₂ leaves to the gas", "doubts": ["Some of these results are doubtful; see the notes after them."], "sort": "scission of its H–H bond across the fragment's bond to the face", "lengths_at_its_top_Å": {"H–H, parting": 0.76, "H–O, forming": 2.06, "Ru–H, forming": 2.27}, "barrier_eV": {"r²SCAN+rVV10": 1.29, "rev-vdW-DF2": 1.27, "optB88-vdW": 1.27, "HSE06-D3(BJ)": 1.3, "ωB97M-V": 1.27, "spread": "0.03 eV (2%)"}, "top_eV": {"r²SCAN+rVV10": 1.21, "rev-vdW-DF2": 1.2, "optB88-vdW": 1.17, "HSE06-D3(BJ)": 1.2, "ωB97M-V": 1.17, "spread": "0.04 eV (3%)"}, "reaction_energy_with_the_by_product_in_the_gas_eV": {"r²SCAN+rVV10": 0.49, "rev-vdW-DF2": 0.43, "optB88-vdW": 0.76, "HSE06-D3(BJ)": 0.52, "ωB97M-V": 0.53, "spread": "0.33 eV (67%)"}, "desorption_barrier_of_the_by_product_eV": {"r²SCAN+rVV10": 1.03, "rev-vdW-DF2": 0.89, "optB88-vdW": 1.14, "HSE06-D3(BJ)": 1.2, "ωB97M-V": 1.06, "spread": "0.31 eV (30%)"}, "vibrations": "calculated", "log10_prefactor_per_second_at_250_C": 11.6, "notes_on_the_results": {"doubts": ["Its by-product was taken away and the rest relaxed. A short scan of any bond that held it met nothing harder than the reaction itself, but no saddle was searched for, so the rate is an upper limit."]}}, "log10_rate_of_the_fastest_reaction_per_site_per_second": {"r²SCAN+rVV10": [-10.6, -7.7, -5.7], "rev-vdW-DF2": [-10.5, -7.6, -5.7], "optB88-vdW": [-10.2, -7.4, -5.4], "HSE06-D3(BJ)": [-10.6, -7.7, -5.7], "ωB97M-V": [-10.2, -7.4, -5.5], "spread": [0.4, 0.3, 0.3]}, "other_reactions": [{"equation": "Ru(C₅H₅)(CO)₂* + H₂ → RuH(CO)₂* + CpH", "doubts": ["Some of these results are doubtful; see the notes after them."], "r²SCAN+rVV10": {"top_eV": 1.25, "reaction_energy_with_the_by_product_in_the_gas_eV": 1.0}, "notes_on_the_results": {"doubts": ["A stretch of its way has no located saddle, and a higher one may lie there.", "At its path's end the fragment's metal has lost its last bond to the face, which the equation doesn't show."]}}], "notes_on_the_results": {"doubts": ["D3's coefficients for Ru switch near these structures, by a step of about 0.10 eV for each such atom, so HSE06-D3(BJ)'s values are less sure."]}}}, "comparison": {"about": "These are calculated steps on ideal slabs, and no forecast of whether or where a film grows, even where the methods agree. A rule that we built on such steps called 22 of 50 published cases of selective deposition rightly (44%), where always saying “no selectivity” gets 25. What follows comes from the same states as the rates above. The precursor's uptake is how often an empty site gains it for at least a second. Where the bound molecule stays that long, every collision is assumed to count, less any that a calculated saddle before that state turns back. Otherwise it's the collisions times the chance of its likeliest reaction that leaves its central atom there. It has a range where a product can fall back or carry that atom off, or where the whole molecule, if it ignored its neighbours, would fill most sites but leaves within a second, as the further step that uses that state up takes a second or no time. Where r²SCAN+rVV10 has a by-product leave within that second, its calculated exit is the further step, and gives no range.", "log10_of_the_precursor's_uptake_on_Ru(0001)_over_that_on_Ta₂O₅": {"r²SCAN+rVV10": [5.5, 5.6, 5.6], "rev-vdW-DF2": [6.6, 6.5, 6.4], "optB88-vdW": ["0.0 to 3.2", 3.7, 4.1], "spread": [6.6, 2.8, 2.3]}, "at_250_C": "By r²SCAN+rVV10, on Ru(0001) the precursor binds by 3.2 eV and stays, and is assumed to be taken up at every collision, which is an upper limit, as any barrier on its way in is left out. On Ta₂O₅ the precursor is taken up by reacting (O–H* + RuCpEt(CO)₂ → O–Ru(C₅H₅)(CO)₂* + C₂H₆), at about 10^-1 s⁻¹. Its calculated uptake is at least tenfold faster on Ru(0001) by all 3 methods. It's over 1 s⁻¹ on both by optB88-vdW."}}